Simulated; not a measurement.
{"formula": "C12H12B2N4", "space_group": "P2_1/c", "property": "effective masses", "method": {"name": "r²SCAN+rVV10 without spin–orbit coupling or phonons, as the bare bands' conductivity masses, averaged over each edge's carriers at 300 K", "program": "The DFT code and BoltzTraP2 26.3.1"}, "notes": ["A carrier's mass is the harmonic mean over directions.", "The distance to the next band is the least at one k-point, among the states within 0.1 eV of the edge.", "Values are capped at 50 mₑ. A heavier mass is only rough, and the interpolation's noise can make it far too light.", "Coordinates of k are in the reciprocal axes of the conventional cell.", "The remaining notes are on the crystal's structure and ground state.", "In a crystal of molecules, the gap in r²SCAN+rVV10 was typically 35 to 45% narrower than by G₀W₀ in our tests."], "values": {"electron_mass_mₑ": 5.6, "electron_masses_by_direction_mₑ": {"at 14° from the normal to the bc plane": 2.6, "at 14° from c": 9.4, "along b": 27}, "electron_density_of_states_mass_mₑ": 5.2, "effective_density_of_conduction_states_at_300_K_per_cm3": 3e+20, "conduction_bottom_at": "Γ", "distance_to_the_next_conduction_band_eV": 0.0, "hole_mass_mₑ": 15, "hole_masses_by_direction_mₑ": {"at 4° from the normal to the bc plane": 6.5, "at 4° from c": 30, "along b": "over 50"}, "hole_density_of_states_mass_mₑ": 17, "effective_density_of_valence_states_at_300_K_per_cm3": 1.7e+21, "valence_top_at": "zone-boundary point k = (0.5, 0, 0)", "distance_to_the_next_valence_band_eV": 0.0}, "structure": {"cell": {"a": 5.653, "b": 7.31, "c": 13.194, "beta": 90.01}, "sites": [["C", "4e", 0.0165, 0.1567, 0.2466], ["C", "4e", 0.038, 0.1282, 0.1424], ["C", "4e", 0.197, 0.0943, 0.3089], ["C", "4e", 0.2362, 0.0402, 0.1018], ["C", "4e", 0.3985, 0.0071, 0.2678], ["C", "4e", 0.4193, 0.5206, 0.664], ["H", "4e", 0.103, 0.676, 0.4068], ["H", "4e", 0.1373, 0.7243, 0.2219], ["H", "4e", 0.0984, 0.1574, 0.4574], ["H", "4e", 0.2495, 0.0205, 0.0205], ["H", "4e", 0.3036, 0.111, 0.6663], ["H", "4e", 0.4277, 0.0901, 0.867], ["B", "4e", 0.4437, 0.014, 0.4419], ["N", "4e", 0.2223, 0.0986, 0.4132], ["N", "4e", 0.4546, 0.041, 0.6532]], "relaxed_in": "r²SCAN+rVV10", "starting_structure": "a measured one from the Crystallography Open Database"}, "ground_state": {"method": "r²SCAN+rVV10", "program": "dft", "energy_above_hull_meV_per_atom": 190, "magnetic_order": "none"}, "notes_on_the_results": {"notes": ["Holes, whose edge lies at the zone-boundary point k = (0.5, 0, 0): 6.52 mₑ at 4° from the normal to the bc plane, 30.1 at 4° from c and 60 along b, with a harmonic mean of 14.8. Their density-of-states mass, with all bands and valleys, is 16.9 mₑ. Two bands meet at the edge, to within 5 meV."], "on_the_method": {"known_error": "We have no test on crystals of molecules or on bands as narrow as its electrons' and holes', whose masses depend strongly on the functional, and whose real carriers often hop as small polarons."}}, "run_times": {"this_property": ["r²SCAN+rVV10 single point with band energies, 6 runs (60 atoms, 16 k-points): from 7 s (bands at 1 k-point) to 4.1 min (bands at 320 k-points) on 16 vCPUs, summing to 6.3 min.", "BoltzTraP2, band interpolation and Boltzmann transport (60 atoms, 5 bands, 332 irreducible k-points): 3 s on 4 vCPUs (Intel Xeon).", "Together these used 1.7 vCPU-hours."]}}